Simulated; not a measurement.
{"formula": "Pd5ZnAl6", "space_group": "P2/m", "property": "orbital make-up of the electronic states", "method": {"name": "r²SCAN, with Löwdin's projections of the states", "program": "our DFT code", "known_error": "In our tests on 61 crystals, our DFT code and VASP agreed within 0.05 eV on a centre and 1 point on a share nine times in ten, but another choice of orbitals often changes a share by 10 to 60% of itself, and typically moves a centre by 0.1 eV, or by 0.3 for an early metal's d and 0.7 for a metal's p."}, "notes": ["Our DFT code projects the states on free atoms' orbitals, made orthogonal by Löwdin's method, and our own script averages over energy, so counts and shares are approximate.", "A shell's centre is the mean energy of the middle 80% of its filled states, over all its element's atoms, and its marks are the means around their 10% and 90% points. Its count includes its share of the bonds, so a formally empty shell has one too.", "In our tests against measurement (in arXiv:1505.05245 and arXiv:2007.11150), r²SCAN put the d states of Zn and Cd 1.6 to 3.2 eV too high.", "Energies are from the Fermi level, and states are counted down to −12 eV, or −17 for Zn 3d and Al 3p. A shell may have gaps between its marks, so its centre is a mean and needn't be a level. Weight in a distant band can pull a mark far out, and the centre too.", "Densities of states are of both spins, and are converged to about 5%, except beside narrow peaks and in dips. Those at the Fermi level are averaged over about 0.1 eV, so beside a steep edge they take in its tail.", "The rest of the states lies in shells that aren't named, such as most elements' outer s, or in no orbital, as between the atoms. Most metals' empty p shells aren't projected on, so their neighbours' counts and shares take in part of that weight."], "structure": {"cell": {"a": 4.3, "b": 6.16, "c": 6.8, "beta": 108.13}, "sites": [["Pd", "1a", 0, 0, 0], ["Pd", "2m", 0.335, 0, 0.6697], ["Pd", "2n", 0.3348, 0.5, 0.672], ["Zn", "1b", 0, 0.5, 0], ["Al", "2j", 0.5, 0.245, 0], ["Al", "4o", 0.1696, 0.248, 0.3385]], "relaxed_in": "r²SCAN", "starting_structure": "a calculated one from the Alexandria database"}, "values": {"filled_shells": {"Pd 4d": {"electrons_per_atom": 9.4, "centre_eV": -4.27, "lower_mark_eV": -6.2, "upper_mark_eV": -2.4}, "Zn 3d": {"electrons_per_atom": 9.9, "centre_eV": -8.43, "lower_mark_eV": -8.6, "upper_mark_eV": -7.8}, "Al 3p": {"electrons_per_atom": 2.3, "centre_eV": -4.45, "lower_mark_eV": -8.4, "upper_mark_eV": -0.8}}, "states_at_the_fermi_level_per_eV_per_atom": 0.25, "mean_states_per_eV_per_atom_in_ranges_from_the_fermi_level": {"−1.5 to 0 eV": 0.34, "−0.3 to 0 eV": 0.25, "0 to 0.3 eV": 0.24, "0 to 1.5 eV": 0.19}, "shares_at_the_fermi_level_percent": {"Al 3p": 51, "Pd 4d": 26, "the rest": 23}, "states_at_the_fermi_level_per_eV_per_atom_of_its_element": {"Pd 4d": 0.16, "Zn 3d": 0.01, "Al 3p": 0.26}}, "ground_state": {"method": "r²SCAN", "program": "our DFT code", "energy_above_hull_meV_per_atom": 55, "magnetic_order": "none"}, "notes_on_the_results": {"notes": ["Within 1.5 eV of the Fermi level the density of states, per eV and atom and averaged over about 0.1 eV, is highest (0.46) at −1.30 eV. It stays above half of that from −2.38 to +0.18 eV, which reaches beyond those 1.5 eV. Within 1.5 eV of the Fermi level it is lowest (0.15) at +1.25 eV.", "The remaining notes are on the crystal's structure and ground state.", "The crystal's structure is within 0.1 Å of space group Cmmm."]}, "run_times": {"this_property": ["Our DFT code, r²SCAN single point with density of states (12 atoms, 324 k-points, 1,760-point k-mesh for the density of states): 36 s on 16 vCPUs (AMD EPYC)."]}}